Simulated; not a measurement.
{"formula": "In4Sb3As", "space_group": "P-43m", "property": "dilute substitutional solute", "of": {"solute": "V"}, "method": {"name": "r²SCAN+rVV10 supercell, relaxed in a fixed cell and corrected for its strain", "program": "dft", "known_error": "In pure non-magnetic metals, plain r²SCAN missed 22 measured heats of solution by 0.13 eV on average and up to 0.5, 32 changes of volume by 0.6 Å³ and up to 3.8, with transition metals' the worst, and 18 bindings with a vacancy by 0.07 eV and up to 0.2, and all three heats at saturation were 0.3 to 0.7 eV too high; no compound was checked."}, "notes": ["One atom of V took the place of one of In or As or Sb in a supercell of 48 atoms that repeats every 11.1 Å, and the atoms were relaxed in the fixed cell. Each of three unlike sites was calculated.", "No site between the atoms was calculated. Each relaxation kept its starting symmetry, so a lower form with less would have been missed. Zero-point motion and the entropy of vibrations are left out.", "The values leave out spin–orbit coupling."], "caution": "Some of these results are doubtful; see the notes after them.", "values": {"replaces": "In", "heat_of_solution_from_its_element_eV": 0.55, "chemical_potential_of_the_replaced_atom_for_that_heat_from_its_element_eV": -0.4, "heat_of_solution_at_saturation_eV": 1.57, "change_of_volume_Å3_per_solute_atom": -12.6, "solute_moment_μB": 2.0}, "structure": {"cell": {"a": 6.413}, "sites": [["In", "4e", 0.2413, 0.2413, 0.2413], ["Sb", "3c", 0, 0.5, 0.5], ["As", "1a", 0, 0, 0]], "relaxed_in": "r²SCAN+rVV10", "starting_structure": "an ordered model of a disordered alloy, made by putting other elements into a structure from the Materials Project or the Crystallography Open Database and relaxing it with the learned potential PET-OMat"}, "ground_state": {"method": "r²SCAN+rVV10", "program": "dft", "energy_above_hull_meV_per_atom": 15, "magnetic_order": "none"}, "notes_on_the_results": {"notes": ["Its heat of solution on In is 0.55 eV, counted from bcc V (space group Im-3m). That is for the growth of the host that favours the solute most, with a chemical potential, counted from the element at 0 K, of −0.40 eV for In, in equilibrium with elemental Sb and solid InAs from the Materials Project. It would be 3.37 eV on As and 3.57 eV on Sb, in the growth that favours each. So those differences aren't site preferences. In a growth in which the host is poorest in In, the V prefers the site of In to that of As by 3.22 eV. In a growth in which the host is poorest in As, the V prefers the site of In to that of As by 2.42 eV. In a growth in which the host is poorest in Sb, the V prefers the site of In to that of As by 2.42 eV. At saturation the heat on In is 1.57 eV, with chemical potentials, counted from the elements at 0 K, of −0.62 eV for V and 0.00 eV for In, in equilibrium with solid InSb from the Materials Project and solid VAs from the Materials Project. The higher that is, the less dissolves.", "Relaxing moves the nearest atoms: 1 As by 0.07 Å inwards; 3 Sb by 0.17 Å inwards on average. By the cell's stress and the host's bulk modulus, each atom of V would shrink the crystal by 12.6 Å³, or 38% of a mean atom's volume. The V has a moment of 1.98 μB. A real solute's may fluctuate or be screened, which this calculation can't show, and its size and heat depend on it. The cell has a net moment of 2.00 μB, along the solute's.", "Only the neutral solute was calculated. The host's bands only touch or overlap slightly, so the real crystal may have a gap, and a charged solute may then cost less.", "The remaining notes are on the crystal's structure and ground state.", "The ground state's bands, in r²SCAN+rVV10, touch or overlap only slightly, and that functional can close a real gap."]}, "run_times": {"this_property": ["Choice of a supercell: 3 s on 16 vCPUs (AMD EPYC).", "r²SCAN+rVV10 single point, 9 runs: from 30 s (8 atoms, 576 k-points) to 9.7 min (48 atoms, 96 k-points, spin-polarised) on 16 vCPUs (AMD EPYC), summing to 30 min.", "r²SCAN+rVV10 relaxation in a fixed cell, 9 runs (48 atoms, 15 k-points): from 55 s (4 steps) to 4.7 min (spin-polarised, 9 steps) on 16 vCPUs (AMD EPYC), summing to 18 min.", "Together these used 13 vCPU-hours.", "Its runs, timed or not, include those on the perfect crystal, but not any shared ones behind its elements' energies and its competing phases."]}}